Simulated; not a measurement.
{"material": "Ni(001) on LiCl(001) (rock salt structure)", "family": "metal films on oxides and halides", "design": {"metal": "Ni(001)", "substrate": "LiCl(001)"}, "interface": "Ni(001) on LiCl(001) (rock salt structure)", "metal_structure": "fcc", "model": "A clean film on a clean face, at 0 K. It is strained to a common cell with at least six of its atoms to a layer, and never to a smaller one or a multiple of that, even where the two lattices match, so it usually meets the face at many different sites. The work of adhesion is the work to part them, or twice the metal's surface energy if that is less. The contact angle follows from it by the Young–Dupré equation.", "method": "r²SCAN+rVV10 with PAW at 450 eV, in the DFT code. The learned potential PET-MAD searched for the face's reconstruction and the film's placing, and DFT relaxed the lowest that it found, with the ceramic's lower half held and the film's outer layers rigid. There is no dipole correction. Each material's crystal and surface energy, and an insulator's band edges, were calculated once beforehand, and aren't among this design's timed runs.", "check_against_measurements": {"summary": "The work of adhesion was compared with published wetting, mostly read at second hand (Harding 1970, Ogino 1973, Li 1992, Gladkikh 2015, and others). Nearly all is of liquid drops, whose works were divided by 0.78, the median ratio of the liquids' measured tensions to the calculated surface energies. On 46 pairs, changes were 0.73 J/m² off, against 0.84 for predicting none, but changes of substrate alone were no better than predicting none, and Fe, Co and Ni on silica came out about 1 J/m² too low. So the least change is supported only for a change of metal. A single contact angle, fitted to all pairs, does better, at 0.60. Pairs that reacted in the laboratory were left out, though some are allowed here, such as Ti on MgO. The angle was not scored, and the height and the barrier are unchecked. Three pairs that were found later, on Y₂O₃ and BaTiO₃, were missed by 0.4 to 0.6 J/m², and leave those figures nearly as they are. Only 16 of the listed crystals were compared, so the rest are unchecked, as are films of Sb, Bi and compounds.", "properties": {"work of adhesion": {"bar": "missed, with an error in a change of 0.73 J/m² where at most 0.45 was allowed, and 73% of signs right where 80% were needed", "least_change_taken_as_resolved": "0.8 J/m²"}}, "failed": {"a work of adhesion's change between two substrates": "an error in a change of 0.68 J/m², against a bar of 0.45 and 0.60 for predicting no change"}}, "warnings": ["The pair was screened for reactions by a potential with no spin, which can miss this metal's."], "work_of_adhesion_J_per_m2": 0.55, "work_to_part_J_per_m2": 0.55, "work_to_part_before_sides_relax_J_per_m2": 0.7, "work_to_part_by_PET_MAD_J_per_m2": 0.38, "given_back_as_sides_relax_J_per_m2": {"film": 0.09, "ceramic": 0.06}, "contact_angle_degrees": 144, "metal_surface_energy_J_per_m2": 2.91, "ceramic_surface_energy_mean_of_both_faces_J_per_m2": 0.29, "first_layer_above_highest_ceramic_atom_angstrom": 2.35, "first_layer_to_nearest_ceramic_atom": {"Ni–Cl": {"least_angstrom": 2.4, "mean_angstrom": 2.89, "film_atoms": 17, "film_atoms_near_the_least": 8, "near_means_within_angstrom": 0.35}, "Ni–Li": {"least_angstrom": 2.7, "mean_angstrom": 2.9, "film_atoms": 17, "film_atoms_near_the_least": 13, "near_means_within_angstrom": 0.35}}, "in_the_top_angstrom_of_a_cell_of_the_bare_face": "1 Cl and 1 Li", "area_angstrom2": 103.2, "film_principal_strains": [0.0053, 0.0053], "angle_as_laid_between_film_shortest_in_plane_bond_and_face_shortest_repeat_degrees": 31.0, "k_mesh": [3, 3, 1], "electron_barrier_with_HSE06_edges_eV": 3.48, "ceramic_HSE06_gap_on_its_mesh_eV": 7.91, "barrier_range_over_the_middle_atoms_eV": 0.2, "barrier_definition": "The bulk's HSE06 conduction edge, lined up on the electrostatic potential at the slab's middle atoms, less the slab's r²SCAN+rVV10 Fermi level. The range is the span of those atoms' line-ups. That span is between single sites of a thin, relaxed slab, and isn't the mean's error. In 173 test designs the innermost atoms alone moved the mean by at most about 0.25 eV.", "bulk_HSE06_and_r2SCAN_edges_seconds_on_16_CPUs": 10, "crystals": ["LiCl is indexed in Fm-3m, with a = 5.080 Å, as DFT relaxed it. It started from the Crystallography Open Database's entry 1010326, which PET-MAD relaxed first."], "structure_relaxed_by_PET_MAD": {"cell_angstrom": [[7.184, 7.184, 0.0], [-7.184, 7.184, 0.0], [0.0, 0.0, 26.373]], "elements": ["Cl", "Cl", "Cl", "Cl", "Cl", "Cl", "Cl", "Cl", "Li", "Li", "Li", "Li", "Li", "Li", "Li", "Li", "Cl", "Cl", "Cl", "Cl", "Cl", "Cl", "Cl", "Cl", "Li", "Li", "Li", "Li", "Li", "Li", "Li", "Li", "Cl", "Cl", "Cl", "Cl", "Cl", "Cl", "Cl", "Cl", "Li", "Li", "Li", "Li", "Li", "Li", "Li", "Li", "Cl", "Cl", "Cl", "Cl", "Cl", "Cl", "Cl", "Cl", "Li", "Li", "Li", "Li", "Li", "Li", "Li", "Li", "Ni", "Ni", "Ni", "Ni", "Ni", "Ni", "Ni", "Ni", "Ni", "Ni", "Ni", "Ni", "Ni", "Ni", "Ni", "Ni", "Ni", "Ni", "Ni", "Ni", "Ni", "Ni", "Ni", "Ni", "Ni", "Ni", "Ni", "Ni", "Ni", "Ni", "Ni", "Ni", "Ni", "Ni", "Ni", "Ni", "Ni", "Ni", "Ni", "Ni", "Ni", "Ni", "Ni", "Ni", "Ni", "Ni", "Ni", "Ni", "Ni", "Ni", "Ni", "Ni", "Ni", "Ni", "Ni", "Ni", "Ni", "Ni", "Ni", "Ni", "Ni", "Ni", "Ni", "Ni", "Ni", "Ni", "Ni", "Ni"], "positions_angstrom": [[-1.797, 5.385, 5.5], [-1.797, 8.977, 5.5], [-5.389, 8.977, 5.5], [1.795, 5.385, 5.5], [1.795, 8.977, 5.5], [1.795, 12.569, 5.5], [-1.797, 12.569, 5.5], [5.387, 8.977, 5.5], [3.59, 10.773, 5.667], [-3.594, 7.181, 5.667], [-0.002, 14.365, 5.667], [-0.002, 3.589, 5.667], [-0.002, 7.181, 5.667], [-0.002, 10.773, 5.667], [-3.594, 10.773, 5.667], [3.59, 7.181, 5.667], [-3.592, 3.592, 8.105], [-3.592, 7.184, 8.105], [0.0, 0.0, 8.105], [0.0, 3.592, 8.105], [-0.0, 7.184, 8.105], [0.0, 10.776, 8.105], [3.592, 3.592, 8.105], [3.592, 7.184, 8.105], [-1.796, 5.388, 8.105], [-1.796, 8.98, 8.105], [1.796, 1.796, 8.105], [1.796, 5.388, 8.105], [1.796, 8.98, 8.105], [-5.388, 5.388, 8.105], [5.388, 5.388, 8.105], [-1.796, 1.796, 8.105], [-1.772, 5.378, 10.746], [-1.795, 8.974, 10.733], [1.848, 1.822, 10.747], [1.825, 5.405, 10.747], [1.804, 9.004, 10.744], [-5.348, 5.348, 10.749], [5.354, 5.37, 10.751], [-1.809, 1.85, 10.764], [-3.578, 3.6, 10.523], [-3.589, 7.171, 10.574], [0.004, 0.012, 10.61], [0.032, 3.592, 10.578], [0.014, 7.192, 10.57], [-0.011, 10.794, 10.574], [3.6, 3.598, 10.544], [3.613, 7.216, 10.577], [3.629, 10.807, 13.6], [-3.518, 7.106, 13.373], [7.208, 7.19, 13.08], [0.135, 3.651, 13.394], [0.03, 7.2, 13.338], [-0.059, 10.751, 13.37], [3.623, 3.578, 13.545], [3.579, 7.297, 13.391], [-1.747, 5.386, 13.23], [-1.784, 8.968, 13.208], [1.762, 1.761, 13.32], [1.83, 5.42, 13.235], [1.784, 8.984, 13.226], [1.772, 12.651, 13.306], [5.489, 5.453, 13.32], [5.472, 8.911, 13.357], [7.294, 14.472, 15.65], [6.001, 12.378, 15.836], [4.78, 10.238, 15.696], [3.49, 8.066, 15.651], [9.388, 13.172, 15.832], [5.206, 15.766, 15.839], [3.921, 13.692, 15.642], [2.624, 11.517, 15.694], [1.404, 9.377, 15.838], [3.072, 16.989, 15.672], [1.77, 14.908, 15.811], [0.553, 12.81, 15.812], [6.51, 17.857, 15.643], [8.078, 11.092, 15.647], [-0.328, 16.124, 15.806], [-1.548, 14.025, 15.807], [4.346, 19.142, 15.732], [8.986, 14.885, 17.43], [7.713, 12.776, 17.43], [6.429, 10.656, 17.425], [5.152, 8.558, 17.416], [3.924, 6.426, 17.432], [6.882, 16.165, 17.43], [5.599, 14.055, 17.43], [4.318, 11.949, 17.41], [3.091, 9.804, 17.411], [4.775, 17.447, 17.414], [3.483, 15.34, 17.423], [2.259, 13.195, 17.416], [0.977, 11.099, 17.427], [2.628, 18.672, 17.409], [1.388, 16.614, 17.412], [0.112, 14.473, 17.465], [-1.156, 12.325, 17.423], [7.297, 14.47, 19.14], [6.029, 12.357, 19.14], [4.762, 10.244, 19.14], [3.494, 8.131, 19.14], [9.41, 13.202, 19.14], [5.184, 15.738, 19.14], [3.916, 13.625, 19.14], [2.649, 11.512, 19.14], [1.381, 9.399, 19.14], [3.071, 17.005, 19.14], [1.803, 14.892, 19.14], [0.536, 12.78, 19.14], [6.452, 17.85, 19.14], [8.142, 11.089, 19.14], [-0.31, 16.16, 19.14], [-1.577, 14.047, 19.14], [4.339, 19.118, 19.14], [8.988, 14.892, 20.873], [7.72, 12.78, 20.873], [6.452, 10.666, 20.873], [5.184, 8.554, 20.873], [3.916, 6.441, 20.873], [6.874, 16.16, 20.873], [5.607, 14.047, 20.873], [4.339, 11.934, 20.873], [3.071, 9.821, 20.873], [4.762, 17.428, 20.873], [3.494, 15.315, 20.873], [2.226, 13.202, 20.873], [0.958, 11.089, 20.873], [2.649, 18.696, 20.873], [1.381, 16.583, 20.873], [0.113, 14.47, 20.873], [-1.155, 12.357, 20.873]]}, "structure_relaxed_by_DFT": {"cell_angstrom": [[7.184, 7.184, 0.0], [-7.184, 7.184, 0.0], [0.0, 0.0, 26.373]], "elements": ["Cl", "Cl", "Cl", "Cl", "Cl", "Cl", "Cl", "Cl", "Li", "Li", "Li", "Li", "Li", "Li", "Li", "Li", "Cl", "Cl", "Cl", "Cl", "Cl", "Cl", "Cl", "Cl", "Li", "Li", "Li", "Li", "Li", "Li", "Li", "Li", "Cl", "Cl", "Cl", "Cl", "Cl", "Cl", "Cl", "Cl", "Li", "Li", "Li", "Li", "Li", "Li", "Li", "Li", "Cl", "Cl", "Cl", "Cl", "Cl", "Cl", "Cl", "Cl", "Li", "Li", "Li", "Li", "Li", "Li", "Li", "Li", "Ni", "Ni", "Ni", "Ni", "Ni", "Ni", "Ni", "Ni", "Ni", "Ni", "Ni", "Ni", "Ni", "Ni", "Ni", "Ni", "Ni", "Ni", "Ni", "Ni", "Ni", "Ni", "Ni", "Ni", "Ni", "Ni", "Ni", "Ni", "Ni", "Ni", "Ni", "Ni", "Ni", "Ni", "Ni", "Ni", "Ni", "Ni", "Ni", "Ni", "Ni", "Ni", "Ni", "Ni", "Ni", "Ni", "Ni", "Ni", "Ni", "Ni", "Ni", "Ni", "Ni", "Ni", "Ni", "Ni", "Ni", "Ni", "Ni", "Ni", "Ni", "Ni", "Ni", "Ni", "Ni", "Ni", "Ni", "Ni"], "positions_angstrom": [[-1.797, 5.385, 5.5], [-1.797, 8.977, 5.5], [-5.389, 8.977, 5.5], [1.795, 5.385, 5.5], [1.795, 8.977, 5.5], [1.795, 12.569, 5.5], [-1.797, 12.569, 5.5], [5.387, 8.977, 5.5], [3.59, 10.773, 5.667], [-3.594, 7.181, 5.667], [-0.002, 14.365, 5.667], [-0.002, 3.589, 5.667], [-0.002, 7.181, 5.667], [-0.002, 10.773, 5.667], [-3.594, 10.773, 5.667], [3.59, 7.181, 5.667], [-3.592, 3.592, 8.105], [-3.592, 7.184, 8.105], [0.0, 0.0, 8.105], [0.0, 3.592, 8.105], [0.0, 7.184, 8.105], [0.0, 10.776, 8.105], [3.592, 3.592, 8.105], [3.592, 7.184, 8.105], [-1.796, 5.388, 8.105], [-1.796, 8.98, 8.105], [1.796, 1.796, 8.105], [1.796, 5.388, 8.105], [1.796, 8.98, 8.105], [-5.388, 5.388, 8.105], [5.388, 5.388, 8.105], [-1.796, 1.796, 8.105], [-1.774, 5.38, 10.667], [-1.797, 8.972, 10.66], [1.835, 1.807, 10.656], [1.823, 5.407, 10.668], [1.799, 9.007, 10.668], [-5.363, 5.358, 10.66], [5.359, 5.378, 10.664], [-1.8, 1.841, 10.669], [-3.579, 3.601, 10.608], [-3.585, 7.164, 10.641], [0.006, 0.005, 10.592], [0.04, 3.593, 10.651], [0.016, 7.191, 10.625], [-0.019, 10.79, 10.64], [3.597, 3.588, 10.629], [3.611, 7.22, 10.648], [3.606, 10.813, 13.382], [-3.532, 7.118, 13.225], [7.2, 7.18, 13.006], [0.1, 3.64, 13.222], [0.027, 7.205, 13.201], [-0.06, 10.758, 13.22], [3.596, 3.555, 13.332], [3.581, 7.281, 13.227], [-1.766, 5.393, 13.19], [-1.782, 8.983, 13.177], [1.747, 1.767, 13.256], [1.824, 5.406, 13.196], [1.803, 8.991, 13.188], [1.776, 12.655, 13.242], [5.475, 5.443, 13.264], [5.464, 8.918, 13.279], [7.29, 14.465, 15.596], [6.001, 12.367, 15.832], [4.786, 10.225, 15.695], [3.478, 8.092, 15.635], [9.391, 13.174, 15.823], [5.196, 15.753, 15.837], [3.926, 13.664, 15.618], [2.61, 11.514, 15.676], [1.388, 9.378, 15.833], [3.061, 16.978, 15.655], [1.769, 14.908, 15.8], [0.549, 12.806, 15.797], [6.479, 17.848, 15.61], [8.095, 11.101, 15.636], [-0.329, 16.124, 15.796], [-1.553, 14.029, 15.795], [4.348, 19.15, 15.733], [8.975, 14.88, 17.417], [7.708, 12.777, 17.417], [6.424, 10.657, 17.414], [5.155, 8.557, 17.412], [3.917, 6.422, 17.418], [6.876, 16.157, 17.417], [5.597, 14.051, 17.417], [4.314, 11.953, 17.393], [3.08, 9.791, 17.394], [4.78, 17.44, 17.397], [3.483, 15.337, 17.409], [2.247, 13.188, 17.407], [0.973, 11.092, 17.412], [2.617, 18.674, 17.393], [1.387, 16.603, 17.406], [0.11, 14.47, 17.463], [-1.162, 12.329, 17.414], [7.292, 14.467, 19.165], [6.024, 12.354, 19.165], [4.756, 10.241, 19.165], [3.489, 8.128, 19.165], [9.405, 13.199, 19.165], [5.179, 15.734, 19.165], [3.911, 13.622, 19.165], [2.644, 11.509, 19.165], [1.376, 9.396, 19.165], [3.066, 17.002, 19.165], [1.798, 14.889, 19.165], [0.531, 12.776, 19.165], [6.447, 17.847, 19.165], [8.137, 11.086, 19.165], [-0.315, 16.157, 19.165], [-1.582, 14.044, 19.165], [4.334, 19.115, 19.165], [8.982, 14.889, 20.898], [7.715, 12.776, 20.898], [6.447, 10.663, 20.898], [5.179, 8.55, 20.898], [3.911, 6.438, 20.898], [6.869, 16.157, 20.898], [5.602, 14.044, 20.898], [4.334, 11.931, 20.898], [3.066, 9.818, 20.898], [4.756, 17.425, 20.898], [3.489, 15.312, 20.898], [2.221, 13.199, 20.898], [0.953, 11.086, 20.898], [2.644, 18.693, 20.898], [1.376, 16.58, 20.898], [0.108, 14.467, 20.898], [-1.16, 12.354, 20.898]]}, "run_times": ["search of a film's placings with PET-MAD (132 atoms): 92 s on 16 vCPUs (AMD EPYC).", "r²SCAN+rVV10 relaxation of a slab (132 atoms): 1,060 s on 60 vCPUs (Intel Xeon).", "r²SCAN+rVV10 relaxation of a slab, 4 runs (64 to 68 atoms): 44 to 474 s each on 16 vCPUs (AMD EPYC).", "r²SCAN+rVV10 levels of a slab (132 atoms): 163 s on 60 vCPUs (Intel Xeon)."]}